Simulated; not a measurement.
{"material": "amorphous SiO₂/largely crystalline HfO₂ with an oxide layer of 75% Po and 25% Ta", "family": "dipole layers between amorphous silica and largely crystalline hafnia", "design": {"dopant": "Po", "codopant": "Ta", "share": 25}, "added_cations_1e14_per_cm2": {"Po": 5.44, "Ta": 1.81}, "method": "Learned potentials made this structure. NEP89 quenched the two films, and PET-MAD relaxed them, and then, with every mass set to 25 u, melted the middle of the stack at 5000 K, held it at 3200 K for 4.5 ps, cooled it to 1400 K in 9 ps and then to 100 K, and relaxed it. r²SCAN at 500 eV (PAW, Γ point, dipole correction) then relaxed it for up to 12 steps, towards 0.12 eV/Å. Atoms tagged 0 stayed where the potentials put them, and those tagged 2 moved as one body. The undoped stacks' and crystalline oxides' values were calculated beforehand in the DFT code, with the same PAW files. A threshold shift is the vacuum step of a blank, which is the same stack with a layer of HfO₂, less this stack's.", "check_against_measurements": "This method missed its check: for six elements, differences between mean shifts were 0.32 V off, where 0.25 was allowed and predicting no change gives 0.44. That supports a large change's direction, and not its size. The other quantities are unchecked. No measured shift was compared for Po.", "limits": "There is no silicon channel, gate metal or fixed charge, and the layer was put at the interface by hand. The potentials have no explicit long-range electrostatics. PET-MAD's energies favour large dipoles more than r²SCAN's do, so it probably exaggerates differences between layers. The slab's free faces can set its gap. The melt's height is fixed by an assumed volume for each oxide, which the added thickness mostly repeats.", "note": "This is one small glass. Its step scatters from glass to glass by 0.6 to 1.2 V, depending on the layer, so only the mean of many is a prediction. A state's shares are as the DFT code divides it among the atoms, and another division would give other shares.", "zero_of_the_shifts": "The blank only adds HfO₂ to HfO₂, which should shift nothing, yet its vacuum step lies 0.26 ± 0.05 V from that of the stack with no layer, for an unknown cause. So the zero of these shifts is unsure by about that much, and those from the blank were mostly more negative than the measured ones.", "threshold_shift_of_all_cells_V": {"mean": -0.857, "standard_error": 0.063, "cells": 126, "mean_from_the_stack_with_no_layer": -0.587}, "r2SCAN": {"vacuum_step_hafnia_less_silica_eV": -1.551, "slab_gap_eV": 3.322, "highest_filled_state_shares": {"Si": 0.03, "O": 0.87, "Hf": 0.0, "Ta": 0.0, "Po": 0.1}, "lowest_empty_state_shares": {"Si": 0.01, "O": 0.45, "Hf": 0.05, "Ta": 0.01, "Po": 0.48}, "threshold_shift_V": -0.076, "largest_force_left_eV_per_angstrom": 0.08, "dopants": {"Po": {"effective_coordination_number": 3.89, "oxygen_bond_angstrom": 2.104, "share_of_its_oxygens_on_Si": 0.45, "share_of_its_oxygens_on_Hf": 0.27}, "Ta": {"effective_coordination_number": 4.79, "oxygen_bond_angstrom": 1.934, "share_of_its_oxygens_on_Si": 0.36, "share_of_its_oxygens_on_Hf": 0.27}}, "Si_O_Si_bridges": 42, "oxygens_on_one_Si": 12, "O_O_bonds": 0}, "structure_from_the_learned_potentials": {"cell_angstrom": [10.5, 10.5, 30.0], "elements": "Si Si O O Si O O Si O Si Si Si O O O O Si Si O O O O Si O O O O O Si O Si O O O O O Si O Si O Si O O O O O O O O O Si O Si Si Si Si O Si O O O O O Si Si O O O O O O Si O O O O O O Hf O O O O O Hf O O Hf O Hf O O Hf O O O Hf Hf O Hf Hf O O Hf O O O O Hf Hf O Hf Hf Hf O O O O Hf O O O O O O O Hf O Hf Hf O O Hf O O O O Hf Hf Hf O Hf O O O O O Ta Po O O Po O O O Po O Po O O Po O O O O Ta Po O O", "tags": "1001111011100101110100101010010110101001110001111110100011100001001110101122122121122222211111211212222112122221212111122211111121222121212111221111111111111111111111111", "positions_angstrom": [[5.528, 4.12, 15.919], [10.06, 7.42, 6.469], [2.42, 7.739, 7.607], [3.559, 7.69, 9.783], [9.281, 0.706, 12.817], [0.733, 3.609, 9.635], [6.365, 2.237, 13.256], [6.4, 3.985, 7.015], [6.924, 0.611, 11.147], [3.116, 0.61, 12.149], [1.241, 2.239, 13.371], [7.18, 6.887, 6.162], [9.618, 8.591, 7.52], [6.303, 3.101, 10.705], [2.889, 2.609, 8.531], [0.602, 9.352, 9.879], [0.976, 4.426, 11.052], [7.57, 3.62, 9.739], [6.654, 5.325, 6.072], [2.103, 5.62, 10.974], [2.307, 5.9, 5.811], [6.117, 7.909, 5.432], [6.008, 1.833, 11.728], [0.992, 3.598, 7.005], [4.275, 4.825, 9.947], [8.722, 7.001, 5.603], [9.376, 7.488, 10.676], [6.251, 1.048, 8.579], [8.091, 9.01, 7.885], [5.878, 10.102, 14.61], [3.432, 8.661, 8.457], [2.143, 0.701, 10.822], [2.739, 1.623, 13.357], [0.709, 1.144, 8.453], [8.354, 2.16, 9.518], [4.889, 4.062, 7.585], [8.884, 6.085, 11.38], [2.571, 5.163, 8.286], [4.986, 8.916, 6.057], [2.567, 7.206, 13.982], [1.54, 0.092, 9.436], [9.325, 9.957, 11.749], [0.806, 8.001, 5.565], [0.138, 6.085, 7.23], [6.625, 2.439, 6.434], [0.344, 0.875, 13.252], [6.431, 4.455, 17.224], [0.248, 3.112, 19.78], [8.277, 0.132, 14.0], [8.121, 4.953, 10.467], [3.584, 6.212, 10.559], [2.778, 10.134, 8.45], [10.264, 8.77, 11.152], [1.266, 2.675, 8.34], [3.678, 4.028, 8.651], [6.469, 0.862, 6.954], [5.31, 7.505, 14.469], [1.892, 8.592, 13.471], [10.218, 5.205, 11.707], [7.447, 4.266, 8.214], [7.717, 10.283, 6.898], [4.834, 8.659, 7.663], [3.55, 8.438, 5.37], [7.478, 0.761, 9.641], [1.484, 5.181, 7.06], [7.299, 7.582, 7.648], [1.322, 3.3, 12.151], [8.064, 9.767, 9.32], [8.153, 8.095, 15.155], [5.354, 0.035, 6.029], [2.995, 9.608, 12.794], [2.321, 7.546, 5.992], [5.048, 9.654, 18.613], [8.275, 2.504, 15.187], [3.641, 4.367, 24.579], [6.086, 7.861, 24.626], [7.74, 0.836, 20.982], [6.406, 6.109, 22.814], [7.523, 0.861, 23.094], [10.212, 0.677, 20.278], [3.685, 6.106, 22.618], [2.619, 2.488, 18.89], [2.504, 7.84, 20.882], [8.94, 9.609, 22.617], [7.523, 4.36, 23.1], [8.894, 7.862, 24.575], [3.64, 0.862, 24.569], [2.274, 7.858, 23.096], [6.081, 0.857, 24.619], [1.639, 4.393, 19.052], [0.196, 1.715, 17.318], [7.696, 9.58, 19.022], [8.997, 9.586, 20.526], [5.407, 2.506, 15.707], [8.887, 0.863, 24.571], [2.35, 9.792, 19.147], [1.534, 7.79, 19.026], [10.188, 6.109, 24.203], [10.316, 8.12, 20.339], [2.274, 4.36, 23.1], [4.939, 9.607, 24.198], [6.405, 2.611, 22.812], [1.16, 9.61, 22.816], [6.508, 4.124, 19.211], [10.147, 7.208, 16.689], [6.085, 4.356, 24.63], [0.359, 5.935, 19.408], [8.933, 2.614, 22.618], [4.936, 6.108, 24.206], [2.271, 0.861, 23.099], [3.684, 2.617, 22.62], [9.177, 6.32, 20.397], [7.526, 7.859, 23.1], [3.921, 2.501, 20.479], [1.155, 6.109, 22.809], [5.941, 7.652, 17.198], [2.859, 6.053, 18.998], [7.781, 7.829, 20.991], [9.075, 2.483, 20.517], [8.892, 4.367, 24.576], [3.687, 9.607, 22.614], [1.154, 2.61, 22.809], [2.504, 0.936, 21.006], [8.122, 6.613, 18.743], [2.605, 4.322, 20.95], [6.426, 4.737, 14.653], [1.21, 0.988, 18.991], [5.08, 0.747, 20.609], [10.186, 9.609, 24.205], [4.095, 6.04, 20.554], [0.836, 7.857, 24.626], [0.83, 0.861, 24.628], [4.936, 2.61, 24.205], [5.131, 4.171, 20.785], [0.834, 4.357, 24.626], [8.094, 4.421, 20.766], [3.643, 7.86, 24.568], [3.81, 9.661, 20.499], [10.185, 2.61, 24.203], [6.445, 7.881, 19.16], [7.823, 2.442, 18.997], [6.501, 0.838, 19.033], [6.41, 9.608, 22.806], [8.933, 6.111, 22.618], [0.326, 9.446, 17.989], [8.003, 6.41, 12.688], [9.19, 4.387, 17.512], [6.742, 1.231, 15.216], [8.37, 5.992, 16.519], [4.162, 4.957, 15.812], [5.301, 2.531, 18.875], [4.459, 8.868, 16.654], [6.887, 0.676, 16.971], [1.238, 9.182, 14.858], [4.502, 6.614, 11.826], [10.065, 9.168, 16.103], [1.315, 4.252, 17.063], [7.002, 8.569, 13.616], [4.547, 1.139, 11.63], [5.02, 7.985, 20.629], [8.093, 3.868, 13.573], [5.706, 5.998, 19.328], [2.842, 7.962, 17.359], [0.763, 8.296, 12.345], [8.909, 2.189, 12.334], [10.402, 3.338, 16.373], [4.173, 5.949, 13.814], [9.424, 4.807, 15.032], [0.795, 2.958, 14.719]]}, "structure_after_r2SCAN": {"cell_angstrom": [10.5, 10.5, 30.0], "elements": "Si Si O O Si O O Si O Si Si Si O O O O Si Si O O O O Si O O O O O Si O Si O O O O O Si O Si O Si O O O O O O O O O Si O Si Si Si Si O Si O O O O O Si Si O O O O O O Si O O O O O O Hf O O O O O Hf O O Hf O Hf O O Hf O O O Hf Hf O Hf Hf O O Hf O O O O Hf Hf O Hf Hf Hf O O O O Hf O O O O O O O Hf O Hf Hf O O Hf O O O O Hf Hf Hf O Hf O O O O O Ta Po O O Po O O O Po O Po O O Po O O O O Ta Po O O", "tags": "1001111011100101110100101010010110101001110001111110100011100001001110101122122121122222211111211212222112122221212111122211111121222121212111221111111111111111111111111", "positions_angstrom": [[5.661, 4.267, 15.81], [10.06, 7.42, 6.469], [2.42, 7.739, 7.607], [3.588, 7.699, 9.778], [9.334, 0.808, 12.714], [0.739, 3.632, 9.623], [6.412, 2.306, 13.203], [6.4, 3.985, 7.015], [6.956, 0.647, 11.14], [3.167, 0.657, 12.103], [1.31, 2.278, 13.292], [7.18, 6.887, 6.162], [9.618, 8.591, 7.52], [6.356, 3.142, 10.666], [2.889, 2.609, 8.531], [0.64, 9.368, 9.878], [1.035, 4.458, 11.021], [7.634, 3.619, 9.712], [6.654, 5.325, 6.072], [2.126, 5.678, 10.947], [2.307, 5.9, 5.811], [6.117, 7.909, 5.432], [6.048, 1.89, 11.696], [0.992, 3.598, 7.005], [4.273, 4.804, 9.953], [8.722, 7.001, 5.603], [9.443, 7.504, 10.656], [6.251, 1.048, 8.579], [8.091, 9.01, 7.885], [5.972, 10.209, 14.509], [3.432, 8.661, 8.457], [2.174, 0.753, 10.796], [2.796, 1.639, 13.341], [0.709, 1.144, 8.453], [8.388, 2.147, 9.473], [4.889, 4.062, 7.585], [8.962, 6.092, 11.333], [2.571, 5.163, 8.286], [4.986, 8.916, 6.057], [2.62, 7.312, 13.973], [1.56, 0.114, 9.43], [9.337, 9.99, 11.711], [0.806, 8.001, 5.565], [0.138, 6.085, 7.23], [6.625, 2.439, 6.434], [0.403, 0.93, 13.134], [6.619, 4.627, 17.07], [0.447, 3.232, 19.613], [8.342, 0.264, 13.915], [8.231, 4.942, 10.421], [3.625, 6.223, 10.54], [2.778, 10.134, 8.45], [10.301, 8.804, 11.147], [1.266, 2.675, 8.34], [3.678, 4.028, 8.651], [6.469, 0.862, 6.954], [5.385, 7.648, 14.364], [1.938, 8.688, 13.454], [10.278, 5.209, 11.718], [7.447, 4.266, 8.214], [7.717, 10.283, 6.898], [4.834, 8.659, 7.663], [3.55, 8.438, 5.37], [7.491, 0.766, 9.62], [1.484, 5.181, 7.06], [7.299, 7.582, 7.648], [1.469, 3.337, 12.084], [8.055, 9.76, 9.322], [8.256, 8.214, 14.997], [5.354, 0.035, 6.029], [3.063, 9.648, 12.728], [2.321, 7.546, 5.992], [5.23, 9.779, 18.476], [8.387, 2.627, 15.134], [3.839, 4.473, 24.397], [6.284, 7.967, 24.445], [7.935, 0.936, 20.794], [6.604, 6.216, 22.633], [7.721, 0.968, 22.913], [10.404, 0.794, 20.116], [3.883, 6.212, 22.436], [2.81, 2.597, 18.691], [2.696, 7.945, 20.695], [9.138, 9.715, 22.436], [7.722, 4.467, 22.919], [9.092, 7.968, 24.394], [3.838, 0.968, 24.388], [2.472, 7.965, 22.914], [6.279, 0.963, 24.438], [1.841, 4.496, 18.854], [0.291, 1.817, 17.187], [7.9, 9.689, 18.838], [9.2, 9.698, 20.345], [5.54, 2.65, 15.636], [9.086, 0.97, 24.389], [2.557, 9.902, 18.966], [1.728, 7.886, 18.858], [10.386, 6.215, 24.022], [10.506, 8.222, 20.148], [2.473, 4.467, 22.919], [5.137, 9.713, 24.016], [6.603, 2.718, 22.63], [1.358, 9.716, 22.635], [6.71, 4.234, 19.054], [10.263, 7.375, 16.556], [6.283, 4.462, 24.448], [0.551, 6.037, 19.224], [9.131, 2.721, 22.436], [5.135, 6.214, 24.024], [2.469, 0.967, 22.917], [3.882, 2.723, 22.438], [9.377, 6.433, 20.22], [7.724, 7.965, 22.918], [4.108, 2.621, 20.299], [1.354, 6.215, 22.627], [6.092, 7.767, 17.052], [3.064, 6.152, 18.817], [7.978, 7.943, 20.804], [9.279, 2.594, 20.343], [9.09, 4.473, 24.394], [3.886, 9.713, 22.432], [1.352, 2.716, 22.627], [2.684, 1.056, 20.813], [8.316, 6.756, 18.561], [2.799, 4.426, 20.756], [6.513, 4.87, 14.504], [1.402, 1.092, 18.833], [5.27, 0.872, 20.464], [10.385, 9.715, 24.024], [4.287, 6.145, 20.382], [1.034, 7.963, 24.444], [1.028, 0.967, 24.446], [5.134, 2.716, 24.023], [5.332, 4.278, 20.618], [1.033, 4.463, 24.444], [8.296, 4.537, 20.578], [3.842, 7.966, 24.387], [4.0, 9.784, 20.333], [10.384, 2.716, 24.021], [6.626, 8.006, 19.018], [8.023, 2.549, 18.826], [6.696, 0.959, 18.904], [6.608, 9.714, 22.625], [9.132, 6.218, 22.436], [0.498, 9.6, 17.851], [8.061, 6.383, 12.626], [9.303, 4.542, 17.388], [6.865, 1.372, 15.096], [8.507, 6.164, 16.407], [4.283, 5.08, 15.764], [5.499, 2.647, 18.708], [4.616, 8.999, 16.552], [7.006, 0.758, 16.832], [1.322, 9.346, 14.825], [4.574, 6.589, 11.791], [10.159, 9.332, 16.035], [1.42, 4.35, 16.886], [7.054, 8.718, 13.532], [4.581, 1.213, 11.577], [5.206, 8.101, 20.47], [8.205, 4.027, 13.504], [5.924, 6.116, 19.195], [2.999, 8.069, 17.17], [0.78, 8.363, 12.364], [8.977, 2.292, 12.238], [10.468, 3.44, 16.269], [4.219, 6.076, 13.796], [9.506, 4.944, 14.896], [0.802, 3.027, 14.594]]}, "run_times": ["melt and quench of 2 cells with the learned potential PET-MAD, 64 runs (169 atoms): 2,143 to 4,948 s each on 4 vCPUs (AMD EPYC, Intel Xeon).", "r²SCAN relaxation, 128 runs (169 atoms): 543 to 2,041 s each on 16 vCPUs (AMD EPYC, Intel Xeon).", "HSE06 single point, 4 runs (169 atoms): 779 to 1,603 s each on 16 vCPUs (AMD EPYC)."]}